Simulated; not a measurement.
{"formula": "La3Cu3Al", "space_group": "Cmcm", "property": "relaxed structure and formation energy", "method": {"name": "r²SCAN", "program": "dft", "known_error": "On alloys and other crystals with few anions or none in our tests, it missed measured formation enthalpies by 0.05 eV per atom and volumes by 1.5% on average. Its competing phases and elements may have used any of our builds. Put on one zero, their energies agreed within 0.13 meV per atom in nine of ten, but about one magnetic run in fifty ended in another state."}, "notes": ["A learned potential took the relaxation's first steps, and DFT finished it. No distortion of lower symmetry was looked for, except any that an order of spins or orbitals brings, so the crystal may be unstable against one.", "The hull is built from a list of measured and predicted phases of these elements, in the same method. Most of those were relaxed by a learned potential and then loosely by DFT, which in a few left the potential's cell as it was.", "In our tests the cohesive energies of 22 transition metals missed by 0.4 eV per atom on average, and a compound carries its elements' errors in proportion.", "The states at the Fermi level are averaged over about 0.1 eV.", "A label such as La1 counts that element's sites, in the structure's order.", "The formation energy is relative to double hcp La, fcc Cu and fcc Al.", "Our list of phases has no other structure of this formula, so none was compared."], "values": {"formation_energy_eV_per_atom": -0.261, "energy_above_hull_meV_per_atom": 2, "cohesive_energy_eV_per_atom": 4.13, "band_gap_eV": 0.0, "states_at_fermi_level_per_eV_per_atom": 0.83, "unenhanced_sommerfeld_coefficient_mJ_per_K2_per_mol_of_atoms": 1.96, "density_g_per_cm3": 6.52, "volume_Å3_per_atom": 23.07, "magnetic_order": "none", "dimensions_of_bonding": 3, "is_polar": false, "nearest_neighbours_Å": {"Cu–Al": 2.6, "Cu–Cu": 2.64, "La–Cu": 3.01}, "neighbours": {"La1": "7 Cu (2 at 3.01, 4 at 3.21 and 1 at 3.27 Å), 2 Al at 3.48 Å and 6 La (2 at 3.66 and 4 at 3.78 Å)", "La2": "6 Cu at 3.02 to 3.19 Å, 3 Al (1 at 3.39 and 2 at 3.45 Å) and 5 La (1 at 3.66, 2 at 3.67 and 2 at 3.78 Å)", "Cu1": "2 Cu at 2.64 Å (117° apart) and 7 La (2 at 3.01, 4 at 3.14 and 1 at 3.27 Å)", "Cu2": "2 Al at 2.60 Å, 2 Cu at 2.64 and 2.86 Å and 6 La at 3.02 to 3.21 Å", "Al": "4 Cu at 2.60 Å and 8 La (2 at 3.39, 4 at 3.45 and 2 at 3.48 Å) [icosahedron]"}, "lowest_mixture_of_other_formulas": [{"formula": "LaCu2", "space_group": "P6/mmm", "share_of_atoms": 0.429, "formation_energy_eV_per_atom": -0.195, "structure_is_from": "the Materials Project"}, {"formula": "LaAl", "space_group": "Cmcm", "share_of_atoms": 0.286, "formation_energy_eV_per_atom": -0.466, "structure_is_from": "the Materials Project"}, {"formula": "LaCu", "space_group": "Pnma", "share_of_atoms": 0.286, "formation_energy_eV_per_atom": -0.162, "structure_is_from": "the Materials Project"}], "energy_above_that_mixture_meV_per_atom": 2}, "structure": {"cell": {"a": 4.347, "b": 10.684, "c": 13.91}, "sites": [["La", "4c", 0, 0.0039, 0.25], ["La", "8f", 0, 0.2878, 0.1022], ["Cu", "4c", 0, 0.6982, 0.25], ["Cu", "8f", 0, 0.43, 0.5877], ["Al", "4a", 0, 0, 0]], "relaxed_in": "r²SCAN", "before_relaxation": {"source": "a calculated one from the Alexandria database", "space_group": "Cmcm", "cell": {"a": 4.337, "b": 10.752, "c": 13.975}, "sites": [["La", "4c", 0, 0.006, 0.25], ["La", "8f", 0, 0.2895, 0.1021], ["Cu", "4c", 0, 0.7039, 0.25], ["Cu", "8f", 0, 0.4273, 0.5894], ["Al", "4a", 0, 0, 0]]}}, "notes_on_the_results": {"notes": ["The relaxed crystal is itself among the listed phases, one from Alexandria.", "No lower state came from starting with parallel or opposed spins."]}, "run_times": {"relaxation_and_ground_state": ["The learned potential PET-MAD, first guess at the structure, which DFT may not use (14 atoms): 12 s on 4 vCPUs (Intel Xeon).", "r²SCAN single point, 2 runs (14 atoms): 16 s (120 k-points, light settings) and 47 s (40 k-points, spin-polarised) on 4 vCPUs (AMD EPYC).", "r²SCAN single point, 14 runs: from 13 s (14 atoms, 120 k-points, spin-polarised, light settings) to 78 s (28 atoms, 60 k-points, spin-polarised, light settings) on 16 vCPUs (AMD EPYC), summing to 7.2 min.", "r²SCAN relaxation (14 atoms, 180 k-points, 7 steps): 22 s on 16 vCPUs (AMD EPYC).", "r²SCAN single point with band energies (14 atoms, 180 k-points, bands at 150 k-points): 34 s on 16 vCPUs (AMD EPYC).", "Together these used 2.3 vCPU-hours."]}}